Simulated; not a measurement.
{"formula": "BaB2S4", "space_group": "P2_1/c", "property": "band gap", "method": {"name": "HSE06, without phonons or spin–orbit coupling, but for the values that name the coupling", "program": "dft", "known_error": "In our tests on 150 semiconductors to which it gave 1 to 4 eV, HSE06 missed the measured gap by 0.3 eV on average, and was up to about 1 eV too narrow in ionic ones."}, "caution": "The crystal's structure or ground state is in some doubt; see the notes after the results.", "structure": {"cell": {"a": 6.811, "b": 14.491, "c": 6.16, "beta": 110.57}, "sites": [["Ba", "4e", 0.1889, 0.1027, 0.316], ["B", "4e", 0.2748, 0.7296, 0.8087], ["B", "4e", 0.4625, 0.5848, 0.5594], ["S", "4e", 0.0987, 0.7354, 0.9959], ["S", "4e", 0.2813, 0.0093, 0.8503], ["S", "4e", 0.3611, 0.603, 0.8096], ["S", "4e", 0.4782, 0.1951, 0.0686]], "relaxed_in": "r²SCAN", "starting_structure": "a guess, made by putting other elements into another crystal's structure, and relaxing or resizing it with learned potentials"}, "values": {"band_gap_eV": 3.66, "gap_type": "direct", "valence_top_at": "Γ", "conduction_bottom_at": "Γ", "least_direct_gap_eV": 3.66, "band_gap_with_spin_orbit_eV": 3.66}, "ground_state": {"method": "r²SCAN", "program": "dft", "energy_above_hull_meV_per_atom": 12, "band_gap_eV": 2.98, "magnetic_order": "none"}, "notes_on_the_results": {"notes": ["Spin–orbit coupling doesn't change the gap in r²SCAN on this structure, and so is taken not to change HSE06's.", "The remaining notes are on the crystal's structure and ground state.", "The crystal lies 12 meV per atom above another structure of this formula, a measured one (COD 1510637) in space group Cc."]}, "run_times": {"this_property": ["HSE06 single point with band energies (28 atoms, 18 k-points, bands at 7 k-points): 20 s on 32 vCPUs (AMD EPYC).", "r²SCAN+SOC single point with band energies (28 atoms, 18 k-points, with a search for the band edges over many further k-points): 30 s on 16 vCPUs (AMD EPYC).", "Together these used 19 vCPU-minutes.", "Of these, the runs added for a study of the band edges with spin–orbit coupling (methods run: r²SCAN+SOC) used 8.0 vCPU-minutes.", "A calculation may also rest on runs that weren't added for it."]}}